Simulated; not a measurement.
{"formula": "MgAl2O4", "space_group": "Fd-3m", "property": "the gap in a hybrid that is tuned to an exact condition in this crystal", "method": {"name": "an optimally tuned hybrid, starting from the crystal as relaxed in r²SCAN", "program": "Our DFT code; Quantum ESPRESSO 7.5 and the patched development version 8.0dev_s227 for the tuning; Wannier90 4.0.3", "run_in": "an optimally tuned hybrid", "in_general": "It is a PBE-based variant of Wing et al.'s hybrid (arXiv:2012.03278). Exact exchange has a share 1/ε∞ at long range. At short range it is tuned until removing an electron from a valence Wannier function costs its level's depth. Elements beyond Ni bring spin–orbit coupling. On 16 simple solids' measured cells, ours missed measured gaps by 0.13 eV on average, 0.4 at worst, allowing for omitted zero-point motion. Quantum ESPRESSO gives the energies, Wannier90 the function, pydefect the images' term and our DFT code the bands. Our own scripts find the share and the function's level and spread, and take spin–orbit coupling and off-mesh edges from a simpler hybrid.", "caveats": ["With r²SCAN's permittivity in place of a hybrid's, this version's gaps lay 0.1 eV under the published method's on average in 16 solids, and 0.3 eV under at most."]}, "notes": ["The crystal as relaxed in r²SCAN was calculated, with no atom moved, in a hybrid based on PBE whose share of exact exchange changes smoothly with the distance between electrons, from one value to another, and is half-way at 1.3 Å. That distance, set by a range parameter of 0.2 per bohr, is held fixed. Quantum ESPRESSO and Wannier90 tuned the share, and our DFT code gave the bands.", "The share at short range was tuned on a Wannier function of the topmost isolated valence bands (12 per formula unit), the one whose mean level was highest in a first trial. Its centre is at O, and its spread is 0.86 Å².", "This is the gap of a rigid lattice. Zero-point motion narrows MgO's by 0.5 eV and LiF's by 1.2 (Miglio et al., arXiv:2011.12765; Engel et al., arXiv:2205.04265)."], "values": {"band_gap_by_the_optimally_tuned_hybrid_in_eV": 8.98, "excess_of_the_least_direct_gap_over_the_band_gap_by_the_optimally_tuned_hybrid_in_eV": 0.01, "tuned_share_of_exact_exchange_at_short_range_in_%": 36, "spread_of_the_Wannier_function_that_it's_tuned_on_in_Å²": 0.86}, "structure": {"origin_choice": 2, "cell": {"a": 8.084}, "sites": [["Mg", "8a", 0.125, 0.125, 0.125], ["Al", "16d", 0.5, 0.5, 0.5], ["O", "32e", 0.2636, 0.2636, 0.2636]], "relaxed_in": "r²SCAN", "starting_structure": "a measured one from the Crystallography Open Database"}, "notes_on_the_results": {"notes": ["At long range the share is 34.5%, the inverse of the electronic permittivity, which by perturbation theory in r²SCAN is 2.90.", "In exact theory, taking an electron out of the highest filled level costs just that level's depth. A solid's bands are too spread out to show whether a hybrid obeys this, so it is asked of the function. In a cell of 56 atoms, with 0.88 eV added for the hole's periodic images, taking the electron out cost 0.09 eV more than the depth at a share of 34%, and 0.09 eV less than the depth at a share of 38%. A straight line through those gives the tuned share, 36.0%. An error of a tenth in the images' term would move that by 1.9 points.", "Band gap in the tuned hybrid, without spin–orbit coupling: 8.98 eV, indirect, from a point near k = (0.24, 0.24, 0.05) to Γ. At their nearest, the two edges' k-points lie 0.26 Å⁻¹ apart. The least direct gap is 8.99 eV, at Γ. Here k is in the reciprocal axes of the conventional cell."]}, "run_times": {"this_calculation": ["Our DFT code, r²SCAN DFPT permittivity and Born charges with their ground state (14 atoms, 4×4×4 k-mesh, 4×4×4 k-mesh for the field's response in a reduced basis): 45 s on 4 vCPUs (Intel Xeon).", "pydefect, image-charge correction: 2 s on 4 vCPUs (AMD EPYC).", "Our DFT code, PBE-based global hybrid single point with band energies (14 atoms, 4×4×4 k-mesh, bands at 1 k-point): 10 s on 16 vCPUs (Intel Xeon).", "Our DFT code, range-separated hybrid single point (14 atoms, 4×4×4 k-mesh): 17 s on 16 vCPUs (Intel Xeon)."]}}